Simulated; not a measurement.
{"formula": "SrMg2In4Al", "space_group": "R-3m", "property": "plasma frequency and Fermi velocity", "method": {"name": "r²SCAN", "program": "The DFT code and BoltzTraP2 26.3.1", "known_error": "In our tests on 28 metals, its plasma frequencies missed the measured ones by 13% in the median and were mostly too high, most of all in the magnets Fe and FeSn, at 1.7 and 2.6 times the measured."}, "notes": ["BoltzTraP2 interpolated the bands from 826 irreducible k-points. The sums over the Fermi surface are at 300 K, without spin–orbit coupling. The plasma frequency is Drude's, unscreened. All electrons are taken to have one mean free path λ, which isn't calculated. Correlations that make electrons heavier are left out."], "structure": {"cell": {"a": 5.023, "c": 28.372}, "sites": [["Sr", "3a", 0, 0, 0], ["Mg", "6c", 0, 0, 0.239], ["In", "6c", 0, 0, 0.1296], ["In", "6c", 0, 0, 0.4003], ["Al", "3b", 0, 0, 0.5]], "relaxed_in": "r²SCAN", "starting_structure": "a calculated one from the Alexandria database"}, "values": {"plasma_frequency_eV": 5.58, "rms_fermi_velocity_1e5_m_per_s": 9.15, "resistivity_times_mean_free_path_1e-16_ohm_m2": 15.5, "lowest_plasma_frequency_eV": 2.93, "highest_plasma_frequency_eV": 6.51, "resistivity_times_mean_free_path_along_best_axis_1e-16_ohm_m2": 11.8, "resistivity_times_mean_free_path_along_worst_axis_1e-16_ohm_m2": 42.3}, "ground_state": {"method": "r²SCAN", "program": "dft", "energy_above_hull_meV_per_atom": 129, "magnetic_order": "none"}, "notes_on_the_results": {"notes": ["The plasma frequency is 6.51 eV in the ab plane and 2.93 along c, with a root mean square of 5.58. On their own k-mesh, these sums have 0.37 states per eV and atom at the Fermi level.", "The resistivity times λ is 11.8 × 10⁻¹⁶ Ω m² in the ab plane and 42.3 along c, with a harmonic mean of 15.5."]}, "run_times": {"this_property": ["r²SCAN single point with band energies (8 atoms, 256 k-points, bands at 50 k-points): 14 s on 4 vCPUs (AMD EPYC).", "r²SCAN single point with band energies, 6 runs (8 atoms, 256 k-points): from 7 s (bands at 320 k-points) to 13 s (bands at 826 k-points) on 16 vCPUs (AMD EPYC), summing to 61 s.", "BoltzTraP2, band interpolation and Boltzmann transport, 4 runs (8 atoms, 5 bands): from 6 s (50 irreducible k-points) to 14 s (826 irreducible k-points) on 4 vCPUs (Intel Xeon), summing to 40 s.", "Together these used 20 vCPU-minutes."]}}